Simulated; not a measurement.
{"formula": "C13H14O3S2", "space_group": "P2_1", "property": "band gap under pressure", "method": {"name": "r²SCAN+rVV10, from cells of slightly less and more volume with the shape and atoms relaxed, at 0 K", "program": "dft", "known_error": "In our tests of r²SCAN on nine mostly stiff crystals without moments, the gap's dE/d ln V was on average 1.0 eV from the measured one and its dE/dP 7 meV per GPa, though a soft crystal's error per GPa can be many times that."}, "notes": ["The remaining notes are on the crystal's structure and ground state.", "In a crystal of molecules, the gap in r²SCAN+rVV10 was typically 35 to 45% narrower than by G₀W₀ in our tests."], "caution": "Some of these results are doubtful; see the notes after them.", "values": {"gap_slope_with_pressure_meV_per_GPa": null, "gap_slope_with_log_volume_eV": null, "least_direct_gap_slope_with_log_volume_eV": null, "hydrostatic_bulk_modulus_GPa": null}, "structure": {"cell": {"a": 8.469, "b": 5.902, "c": 12.976, "beta": 99.17}, "sites": [["C", "2a", 0.0396, 0, 0.3187], ["C", "2a", 0.0572, 0.2089, 0.3689], ["C", "2a", 0.0693, 0.7945, 0.587], ["C", "2a", 0.1022, 0.3764, 0.6878], ["C", "2a", 0.1527, 0.2531, 0.0086], ["C", "2a", 0.1903, 0.2077, 0.1246], ["C", "2a", 0.2122, 0.6741, 0.5916], ["C", "2a", 0.2265, 0.4639, 0.6423], ["C", "2a", 0.2613, 0.1409, 0.9441], ["C", "2a", 0.3479, 0.7674, 0.5435], ["C", "2a", 0.3878, 0.8785, 0.8314], ["C", "2a", 0.3954, 0.2296, 0.9123], ["C", "2a", 0.4676, 0.0802, 0.8481], ["H", "2a", 0.0278, 0.2114, 0.9799], ["H", "2a", 0.0566, 0.9577, 0.5482], ["H", "2a", 0.1141, 0.2139, 0.7272], ["H", "2a", 0.1134, 0.3089, 0.1664], ["H", "2a", 0.1677, 0.3032, 0.3731], ["H", "2a", 0.164, 0.4365, 0.9996], ["H", "2a", 0.3149, 0.2433, 0.1549], ["H", "2a", 0.3375, 0.3696, 0.6475], ["H", "2a", 0.3264, 0.9428, 0.519], ["H", "2a", 0.3647, 0.6695, 0.4744], ["H", "2a", 0.4155, 0.734, 0.7865], ["H", "2a", 0.4396, 0.398, 0.9344], ["H", "2a", 0.4261, 0.6191, 0.1848], ["H", "2a", 0.4602, 0.757, 0.5979], ["O", "2a", 0.1606, 0.9682, 0.143], ["O", "2a", 0.1839, 0.648, 0.2566], ["O", "2a", 0.345, 0.9929, 0.309], ["S", "2a", 0.1974, 0.8901, 0.2616], ["S", "2a", 0.2254, 0.8713, 0.8946]], "relaxed_in": "r²SCAN+rVV10", "starting_structure": "a measured one from the Crystallography Open Database"}, "ground_state": {"method": "r²SCAN+rVV10", "program": "dft", "energy_above_hull_meV_per_atom": 193, "band_gap_eV": 3.53, "magnetic_order": "none"}, "notes_on_the_results": {"notes": ["Under pressure the structure rearranges, with atoms moving by up to 0.12 Å, so the numbers that follow may be far off, and don't count as results. With 2% less and more volume (steps of 0.02 in ln V), and the shape and atoms relaxed, the pressure changes by +0.21 and −0.18 GPa, which is a bulk modulus of 9.9 GPa. Each 1% of volume changes a by 0.43%, b by 0.37% and c by 0.15%, and the angles too. The r²SCAN+rVV10 gap changes by −35 meV when squeezed and by +34 meV when stretched, so dE/d ln V is 1.73 eV and dE/dP is −174.0 meV per GPa. The least direct gap changes by −25 meV when squeezed and by +28 meV when stretched, so its dE/d ln V is 1.33 eV and its dE/dP is −133.6 meV per GPa."]}, "run_times": {"this_property": ["r²SCAN+rVV10 relaxation in a fixed cell, 9 runs (64 atoms, 72 k-points): from 65 s (1 step) to 3.6 min (12 steps) on 16 vCPUs (Intel Xeon), summing to 26 min.", "r²SCAN+rVV10 single point with band energies, 3 runs (64 atoms, 18 k-points): from 31 s to 49 s (both of those: bands at 33 k-points) on 16 vCPUs (Intel Xeon), summing to 2.0 min.", "Together these used 7.6 vCPU-hours."]}}